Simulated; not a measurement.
{"formula": "La2CCl", "space_group": "R-3m", "property": "optical response and colour of a metal", "method": {"name": "r²SCAN", "program": "dft", "known_error": "In our tests on 21 metals, its reflectance near 633 nm missed the measured one by 4 percentage points in the median, but by 19 to 28 in copper, TiN and AuAl₂, and in an earlier test by 38 in VN."}, "notes": ["The spectrum is that of independent particles, without local fields or spin–orbit coupling. The free electrons' damping isn't calculated, but taken as 0.1 eV. The transitions between bands are smeared by 0.1 eV, and their lifetimes, which would smooth peaks and dips, are left out.", "A reflectance is a flat surface's at normal incidence, and the colour is that of its mirror reflection in daylight. They and ε are means over polarisations. The film is free-standing and has that mean ε, and the sunlight is AM1.5G. The sphere is far smaller than the wavelength, and a value for a range is a mean over photon energy. The dip is the lowest clear local minimum from 390 to 750 nm, and its place is only rough.", "r²SCAN misplaces the f levels of La, so the transitions from or to them are unreliable.", "The lowest plasmon is taken as the first energy at which ε₁ rises through zero with an ε₂ under 2, or under 5 if that zero is sharp. The strongest peak of energy loss can lie far higher. Over 8 eV ε₁ often grazes zero, so the plasmon can be many eV wide, and another zero could have counted. Its energy hasn't been tested against measurement."], "structure": {"cell": {"a": 3.865, "c": 21.957}, "sites": [["La", "6c", 0, 0, 0.2686], ["C", "3a", 0, 0, 0], ["Cl", "3b", 0, 0, 0.5]], "relaxed_in": "r²SCAN", "starting_structure": "a measured one from the Crystallography Open Database"}, "values": {"unscreened_plasma_energy_of_free_electrons_eV": 3.5, "least_unscreened_plasma_energy_over_polarisations_eV": 1.77, "polarisation_of_plasmon_and_onset": "across c", "lowest_plasmon_eV": 11.34, "interband_onset_eV": 0.4, "reflectance_percent": {"450 nm": 21, "550 nm": 19, "633 nm": 24, "650 nm": 24}, "permittivity_at_633_nm": {"ε1": 3.3, "ε2": 5.1}, "dip_in_reflectance": {"wavelength_nm": 540, "reflectance_percent": 19}, "interband_ε2": {"0.5 eV": 2.1, "0.75 eV": 3.1, "1 eV": 2.6, "1.25 eV": 6.0, "1.5 eV": 8.6, "2 eV": 4.8, "3 eV": 3.6, "5 eV": 5.1}, "colour_CIELAB": {"L*": 52, "a*": 6, "b*": -2, "C*": 6}, "sunlight_absorbed_by_an_opaque_piece_percent": 65, "daylight_through_a_10_nm_film_percent": 66, "width_of_hyperbolic_range_eV": 0.57, "absorption_of_a_small_sphere_in_water_um2_per_um3": {"400 to 700 nm": 11, "700 to 1350 nm": 15}, "mean_interband_ε2_from_800_to_2500_nm": 4.6}, "ground_state": {"method": "r²SCAN", "program": "dft", "energy_above_hull_meV_per_atom": 0, "magnetic_order": "none"}, "notes_on_the_results": {"notes": ["The free electrons' plasma energy is 3.50 eV (4.1 across c and 1.8 along c). The plasmon is given for light polarised across c, where the crystal conducts best. That polarisation's ε₁ first rises through zero at 1.47 eV, but with an ε₂ of 4.5 that is too damped to count as a plasmon. With such a loss a zero counts only if its width is under a fifth of its energy, and this one's width is more than that energy. The lowest zero that is sharp, or has little loss, is the plasmon at 11.34 eV.", "Up to 8 eV, the mean ε₂ of the transitions between bands has local peaks of 9.3 at 1.4 eV and 11 at 3.8 eV. For light polarised across c, the ε₂ of the transitions between bands first reaches 1 at 0.40 eV. A clear window, in which it stays under 1 just above the plasmon, is looked for only where the plasmon lies under 5 eV.", "At 633 nm, by axis, ε is 3.5 + 4.1i across c and 2.8 + 7.0i along c. Depending on the polarisation, it reflects 20% across c and 31% along c, a contrast of 10 points by the unrounded values.", "Between 0.5 and 5 eV, a small sphere of it in water absorbs with its most prominent peak at 4.49 eV, where its cross-section for each volume is 61 μm² per μm³ and ε is −0.09 + 5.3i for the polarisation that absorbs most. The sphere's plasmon needs ε₁ near −3.5 and a small ε₂.", "From 0.54 eV to 1.11 eV the crystal is hyperbolic: ε₁ is negative for one polarisation and positive for another, and in both larger in size than ε₂. The loss matters least at 0.60 eV, where ε is −34 + 12i across c and 4.5 + 1.6i along c. Its lower end is set by the positive ε₁, and just beyond it ε is 2.0 + 2.2i along c. Its upper end is set by the negative ε₁, and just beyond it ε is −4.4 + 4.6i across c."]}, "run_times": {"this_property": ["r²SCAN single point with independent-particle optics (4 atoms, 722 k-points, 52 empty bands): 24 min on 4 vCPUs (AMD EPYC)."]}}